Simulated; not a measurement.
{"formula": "Na2ZnCl2F2", "space_group": "C2/m", "property": "electric field gradients and quadrupole couplings", "method": {"name": "r²SCAN", "program": "dft", "known_error": "In our tests on 74 crystals, 83 quadrupole couplings of various elements lay typically 10% from the measured ones, and within 25% four times in five, though small ones can be far off."}, "notes": ["The gradients are for atoms at rest. Vzz is the tensor's principal value of largest size. A coupling is the size of eQVzz/h, for the isotope's tabulated quadrupole moment Q (Stone, IAEA, INDC(NDS)-0833, 2021).", "The remaining notes are on the crystal's structure and ground state.", "The gap of a halide in r²SCAN is typically 25 to 35% too narrow, by our tests."], "structure": {"cell": {"a": 11.881, "b": 3.638, "c": 6.473, "beta": 121.23}, "sites": [["Na", "4i", 0.2068, 0, 0.6701], ["Zn", "2a", 0, 0, 0], ["Cl", "4i", 0.4244, 0, 0.1721], ["F", "4i", 0.1716, 0, 0.2926]], "relaxed_in": "r²SCAN", "starting_structure": "a calculated one from the Alexandria database"}, "values": {"sites": {"Na": {"Vzz_1e21_V_per_m2": 0.72, "asymmetry": 0.22, "isotope": "23Na", "quadrupole_coupling_size_MHz": 1.82, "highest_NQR_line_MHz": 0.919}, "Zn": {"Vzz_1e21_V_per_m2": -8.22, "asymmetry": 0.04, "isotope": "67Zn", "quadrupole_coupling_size_MHz": 24.3, "highest_NQR_line_MHz": 7.28}, "Cl": {"Vzz_1e21_V_per_m2": -6.21, "asymmetry": 0.17, "Vzz_axis": "at 90° to its shortest bond (to Zn)", "isotope": "35Cl", "quadrupole_coupling_size_MHz": 12.3, "highest_NQR_line_MHz": 6.16}, "F": {"Vzz_1e21_V_per_m2": 7.22, "asymmetry": 0.01}}}, "ground_state": {"method": "r²SCAN", "program": "dft", "energy_above_hull_meV_per_atom": 25, "magnetic_order": "none"}, "notes_on_the_results": {"notes": ["By Löwdin's projections, Cl's p orbital along the axis of Vzz holds 1.95 electrons, and the two across it 1.88 each on average. These counts move charge from anions to cations, so they compare only between sites with like neighbours, and to about 0.03 electron. In our tests an imbalance of under 0.2 electron followed the gradient poorly."]}, "run_times": {"this_property": ["r²SCAN single point with electric field gradients (7 atoms, 300 k-points): 19 s on 4 vCPUs (Intel Xeon).", "r²SCAN single point (7 atoms, 300 k-points): 17 s on 4 vCPUs (Intel Xeon).", "Together these used 2.4 vCPU-minutes."]}}